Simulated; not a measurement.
{"material": "K(110) on N-ended Ta₂N(0001) (ε-Fe₂N structure)", "family": "metal films on conducting carbides and nitrides", "design": {"metal": "K(110)", "substrate": "Ta2N(0001):N"}, "interface": "K(110) on N-ended Ta₂N(0001) (ε-Fe₂N structure)", "metal_structure": "bcc", "model": "A clean film on a clean face, at 0 K. It is strained to a common cell with at least six of its atoms to a layer, and never to a smaller one or a multiple of that, even where the two lattices match, so it usually meets the face at many different sites. The work of adhesion is the work to part them, or twice the metal's surface energy if that is less. The contact angle follows from it by the Young–Dupré equation.", "method": "r²SCAN+rVV10 with PAW at 450 eV, in the DFT code. The learned potential PET-MAD searched for the face's reconstruction and the film's placing, and DFT relaxed the lowest that it found, with the ceramic's lower half held and the film's outer layers rigid. There is no dipole correction. Each material's crystal and surface energy, and an insulator's band edges, were calculated once beforehand, and aren't among this design's timed runs.", "check_against_measurements": {"summary": "The work of adhesion was compared with published wetting, mostly read at second hand (Samsonov 1980, Xiao 1996, Nicholas 1998, Frage 2002, and others). Nearly all is of liquid drops, whose works were divided by 0.78, the median ratio of the liquids' measured tensions to the calculated surface energies. Only six pairs on these crystals were scored, too few for a verdict. Changes between Ag, Cu, Co and Ni on TiN were 0.89 J/m² off, against 1.68 for predicting none. The one change of substrate was 2.7 J/m² off, against a single doubtful angle for Co on ZrN, so the least change is supported only for a change of metal. On TiN and TiC, Ag, Cu, Co and Sn came out 0.5 to 1.2 J/m² too high. Pairs that reacted in the laboratory or were disputed were left out, though some are allowed here, such as Co on TiC. The angle was not scored, and the height is unchecked. Those six are all on the rock salt structure. Two that were found later, Cu on Mo₂C and Ag on Ti₂SnC, were missed by 0.1 and 0.2 J/m². The second was calculated to wet fully, so its value is just twice silver's surface energy. The other structures are unchecked, as are films of Sb, Bi and compounds.", "properties": {"work of adhesion": {"bar": "missed, with an error in a change of 1.30 J/m² where at most 0.45 was allowed, on 4 independent changes where 8 were needed", "least_change_taken_as_resolved": "1.5 J/m²"}}}, "warnings": ["This face's ending names its highest atoms, or an ionic crystal's highest cation, which needn't make up its whole outer plane."], "work_of_adhesion_J_per_m2": 0.26, "work_to_part_J_per_m2": 1.05, "work_to_part_before_sides_relax_J_per_m2": 1.18, "work_to_part_by_PET_MAD_J_per_m2": 1.19, "given_back_as_sides_relax_J_per_m2": {"film": 0.03, "ceramic": 0.09}, "contact_angle_degrees": 0, "metal_surface_energy_J_per_m2": 0.13, "ceramic_surface_energy_mean_of_both_faces_J_per_m2": 3.24, "first_layer_above_highest_ceramic_atom_angstrom": 2.19, "first_layer_to_nearest_ceramic_atom": {"K–Ta": {"least_angstrom": 3.37, "mean_angstrom": 3.46, "film_atoms": 6, "film_atoms_near_the_least": 6, "near_means_within_angstrom": 0.35}, "K–N": {"least_angstrom": 2.61, "mean_angstrom": 2.73, "film_atoms": 6, "film_atoms_near_the_least": 6, "near_means_within_angstrom": 0.35}}, "in_the_top_angstrom_of_a_cell_of_the_bare_face": "2 N and 3 Ta", "area_angstrom2": 120.7, "film_principal_strains": [0.0163, -0.0043], "angle_as_laid_between_film_shortest_in_plane_bond_and_face_shortest_repeat_degrees": 19.1, "k_mesh": [3, 2, 1], "crystals": ["Ta₂N is indexed in P-31m, with a = 5.279 Å, c = 4.921 Å, as DFT relaxed it. It started from the Materials Project's entry mp-1079438, which PET-MAD relaxed first."], "structure_relaxed_by_PET_MAD": {"cell_angstrom": [[-0.0, 9.143, 0.0], [-13.197, -4.572, 0.0], [0.0, 0.0, 32.969]], "elements": ["Ta", "Ta", "Ta", "Ta", "Ta", "Ta", "Ta", "Ta", "Ta", "Ta", "Ta", "Ta", "Ta", "Ta", "Ta", "N", "N", "N", "N", "N", "Ta", "Ta", "Ta", "Ta", "Ta", "Ta", "Ta", "Ta", "Ta", "Ta", "Ta", "Ta", "Ta", "Ta", "Ta", "N", "N", "N", "N", "N", "N", "N", "N", "N", "N", "Ta", "Ta", "Ta", "Ta", "Ta", "Ta", "Ta", "Ta", "Ta", "Ta", "Ta", "Ta", "Ta", "Ta", "Ta", "N", "N", "N", "N", "N", "Ta", "Ta", "Ta", "Ta", "Ta", "Ta", "Ta", "Ta", "Ta", "Ta", "Ta", "Ta", "Ta", "Ta", "Ta", "N", "N", "N", "N", "N", "N", "N", "N", "N", "N", "K", "K", "K", "K", "K", "K", "K", "K", "K", "K", "K", "K", "K", "K", "K", "K", "K", "K", "K", "K", "K", "K", "K", "K"], "positions_angstrom": [[-8.836, 2.978, 5.5], [-3.557, 2.978, 5.5], [-6.196, -1.594, 5.5], [-11.475, -1.594, 5.5], [-0.917, 7.549, 5.5], [-6.198, 1.595, 5.501], [-0.918, 1.595, 5.501], [-3.558, 6.167, 5.501], [-8.837, -2.977, 5.501], [-11.476, 1.595, 5.501], [-8.715, -0.001, 5.504], [-3.436, -0.001, 5.504], [-6.075, 4.571, 5.504], [-11.354, 4.571, 5.504], [-0.796, 4.571, 5.504], [-5.278, 0.0, 6.625], [-13.197, -4.572, 6.625], [-2.639, 4.572, 6.625], [-7.918, 4.572, 6.625], [-10.557, 0.0, 6.625], [-9.684, 1.514, 7.87], [-4.405, 1.514, 7.87], [-7.045, 6.085, 7.87], [-12.324, -3.058, 7.87], [-1.766, 6.085, 7.87], [-7.045, 3.058, 7.87], [-1.766, 3.058, 7.87], [-4.405, -1.513, 7.87], [-9.684, -1.513, 7.87], [-12.324, 3.058, 7.87], [-7.027, -0.0, 7.868], [-1.748, -0.0, 7.868], [-4.387, 4.572, 7.868], [-9.666, 4.572, 7.868], [-12.306, -0.0, 7.868], [-7.918, 1.524, 9.115], [-2.64, 1.524, 9.115], [-5.279, 6.096, 9.115], [-10.558, -3.048, 9.115], [-0.0, 6.096, 9.115], [-10.558, 3.048, 9.115], [-5.279, 3.048, 9.115], [-7.918, -1.524, 9.115], [0.0, 3.048, 9.115], [-2.64, 7.62, 9.115], [-8.8, 3.047, 10.376], [-3.516, 3.038, 10.369], [-6.163, -1.524, 10.375], [-11.44, -1.525, 10.356], [-0.878, 7.618, 10.377], [-6.16, 1.519, 10.377], [-0.882, 1.522, 10.374], [-3.517, 6.093, 10.359], [-8.799, 6.093, 10.375], [-11.442, 1.526, 10.357], [-8.793, -0.0, 10.355], [-3.518, -0.002, 10.376], [-6.159, 4.57, 10.372], [-11.438, 4.568, 10.373], [-0.878, 4.567, 10.378], [-5.277, 0.004, 11.572], [-13.194, -4.569, 11.569], [-2.625, 4.566, 11.557], [-7.917, 4.574, 11.568], [-10.563, 0.004, 11.542], [-9.664, 1.557, 12.749], [-4.379, 1.563, 12.801], [-7.021, 6.122, 12.811], [-12.286, -3.006, 12.772], [-1.752, 6.133, 12.792], [-7.019, 3.024, 12.801], [-1.748, 3.017, 12.829], [-4.389, 7.571, 12.771], [-9.659, -1.544, 12.749], [-12.294, 3.036, 12.818], [-7.068, 0.005, 12.826], [-1.794, -0.003, 12.796], [-4.427, 4.569, 12.738], [-9.711, 4.581, 12.813], [-12.359, -0.003, 12.776], [-7.94, 1.533, 13.773], [-2.634, 1.501, 13.828], [-5.264, 6.073, 13.772], [-10.548, -3.021, 13.782], [-13.191, 1.522, 13.763], [-10.535, 3.035, 13.782], [-5.271, 3.061, 13.77], [-7.937, -1.528, 13.777], [-13.187, -1.518, 13.811], [-2.653, 7.621, 13.783], [-13.539, 5.802, 15.854], [-9.075, 6.771, 16.037], [-17.183, 4.396, 15.835], [-13.647, 9.78, 16.14], [-9.028, 11.676, 16.001], [-18.063, 9.075, 16.009], [-16.011, 6.799, 19.86], [-11.618, 8.054, 20.016], [-7.152, 9.477, 19.809], [-16.133, 2.163, 19.989], [-11.737, 3.507, 19.831], [-7.349, 4.906, 20.042], [-13.756, 5.264, 23.72], [-9.357, 6.788, 23.72], [-18.155, 3.74, 23.72], [-13.756, 9.836, 23.72], [-9.357, 11.36, 23.72], [-18.155, 8.312, 23.72], [-15.955, 6.788, 27.469], [-11.556, 8.312, 27.469], [-7.157, 9.836, 27.469], [-15.955, 2.216, 27.469], [-11.556, 3.74, 27.469], [-7.157, 5.264, 27.469]]}, "structure_relaxed_by_DFT": {"cell_angstrom": [[-0.0, 9.143, 0.0], [-13.197, -4.572, 0.0], [0.0, 0.0, 32.969]], "elements": ["Ta", "Ta", "Ta", "Ta", "Ta", "Ta", "Ta", "Ta", "Ta", "Ta", "Ta", "Ta", "Ta", "Ta", "Ta", "N", "N", "N", "N", "N", "Ta", "Ta", "Ta", "Ta", "Ta", "Ta", "Ta", "Ta", "Ta", "Ta", "Ta", "Ta", "Ta", "Ta", "Ta", "N", "N", "N", "N", "N", "N", "N", "N", "N", "N", "Ta", "Ta", "Ta", "Ta", "Ta", "Ta", "Ta", "Ta", "Ta", "Ta", "Ta", "Ta", "Ta", "Ta", "Ta", "N", "N", "N", "N", "N", "Ta", "Ta", "Ta", "Ta", "Ta", "Ta", "Ta", "Ta", "Ta", "Ta", "Ta", "Ta", "Ta", "Ta", "Ta", "N", "N", "N", "N", "N", "N", "N", "N", "N", "N", "K", "K", "K", "K", "K", "K", "K", "K", "K", "K", "K", "K", "K", "K", "K", "K", "K", "K", "K", "K", "K", "K", "K", "K"], "positions_angstrom": [[-8.836, 2.978, 5.5], [-3.557, 2.978, 5.5], [-6.196, -1.594, 5.5], [-11.475, -1.594, 5.5], [-0.917, 7.549, 5.5], [-6.198, 1.595, 5.501], [-0.918, 1.595, 5.501], [-3.558, 6.167, 5.501], [-8.837, -2.977, 5.501], [-11.476, 1.595, 5.501], [-8.715, -0.001, 5.504], [-3.436, -0.001, 5.504], [-6.075, 4.571, 5.504], [-11.354, 4.571, 5.504], [-0.796, 4.571, 5.504], [-5.278, 0.0, 6.625], [-13.197, -4.572, 6.625], [-2.639, 4.572, 6.625], [-7.918, 4.572, 6.625], [-10.557, 0.0, 6.625], [-9.684, 1.514, 7.87], [-4.405, 1.514, 7.87], [-7.045, 6.085, 7.87], [-12.324, -3.058, 7.87], [-1.766, 6.085, 7.87], [-7.045, 3.058, 7.87], [-1.766, 3.058, 7.87], [-4.405, -1.513, 7.87], [-9.684, -1.513, 7.87], [-12.324, 3.058, 7.87], [-7.027, 0.0, 7.868], [-1.748, 0.0, 7.868], [-4.387, 4.572, 7.868], [-9.666, 4.572, 7.868], [-12.306, 0.0, 7.868], [-7.918, 1.524, 9.115], [-2.64, 1.524, 9.115], [-5.279, 6.096, 9.115], [-10.558, -3.048, 9.115], [-0.0, 6.096, 9.115], [-10.558, 3.048, 9.115], [-5.279, 3.048, 9.115], [-7.918, -1.524, 9.115], [0.0, 3.048, 9.115], [-2.64, 7.62, 9.115], [-8.8, 3.049, 10.38], [-3.52, 3.037, 10.371], [-6.167, -1.53, 10.374], [-11.443, -1.53, 10.361], [-0.882, 7.614, 10.373], [-6.165, 1.532, 10.377], [-0.884, 1.53, 10.371], [-3.52, 6.101, 10.364], [-8.8, 6.098, 10.38], [-11.447, 1.536, 10.363], [-8.785, 0.001, 10.362], [-3.514, 0.001, 10.371], [-6.153, 4.572, 10.383], [-11.428, 4.571, 10.376], [-0.872, 4.568, 10.376], [-5.283, 0.001, 11.553], [-13.196, -4.57, 11.554], [-2.626, 4.567, 11.549], [-7.92, 4.573, 11.577], [-10.563, 0.002, 11.523], [-9.67, 1.55, 12.754], [-4.385, 1.563, 12.79], [-7.016, 6.133, 12.823], [-12.289, -2.997, 12.764], [-1.749, 6.142, 12.792], [-7.014, 3.008, 12.816], [-1.745, 3.007, 12.829], [-4.391, 7.568, 12.765], [-9.663, -1.542, 12.756], [-12.292, 3.02, 12.802], [-7.083, 0.005, 12.807], [-1.808, -0.001, 12.782], [-4.423, 4.568, 12.752], [-9.729, 4.582, 12.823], [-12.353, 0.001, 12.778], [-7.949, 1.535, 13.782], [-2.64, 1.507, 13.826], [-5.266, 6.072, 13.787], [-10.551, -3.016, 13.793], [-13.199, 1.524, 13.768], [-10.535, 3.037, 13.788], [-5.27, 3.066, 13.784], [-7.941, -1.528, 13.784], [-13.194, -1.501, 13.822], [-2.654, 7.627, 13.786], [-13.519, 5.757, 15.89], [-9.091, 6.799, 16.08], [-17.216, 4.38, 15.887], [-13.671, 9.672, 16.129], [-9.104, 11.604, 16.061], [-18.198, 9.078, 16.074], [-16.012, 6.789, 19.905], [-11.572, 8.105, 20.006], [-7.139, 9.524, 19.848], [-16.11, 2.169, 19.983], [-11.74, 3.527, 19.853], [-7.329, 4.947, 20.059], [-13.756, 5.257, 23.739], [-9.357, 6.781, 23.739], [-18.155, 3.733, 23.739], [-13.756, 9.829, 23.739], [-9.357, 11.353, 23.739], [-18.155, 8.305, 23.739], [-15.955, 6.781, 27.488], [-11.556, 8.305, 27.488], [-7.157, 9.829, 27.488], [-15.955, 2.209, 27.488], [-11.556, 3.733, 27.488], [-7.157, 5.257, 27.488]]}, "work_of_adhesion_is_capped": "The calculated work to part is larger than the metal's own work of cohesion, so the work of adhesion is the latter. The work to part is the interface's, and a margin of under about 0.1 J/m² doesn't settle which would break first.", "run_times": ["search of a film's placings with PET-MAD (114 atoms): 76 s on 16 vCPUs (AMD EPYC).", "r²SCAN+rVV10 relaxation of a slab, 5 runs (24 to 114 atoms): 13 to 285 s each on 16 vCPUs (AMD EPYC, Intel Xeon)."]}